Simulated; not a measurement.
{"formula": "La2RhAgIn", "space_group": "P2_1/m", "property": "optical response and colour of a metal", "method": {"name": "r²SCAN", "program": "dft", "known_error": "In our tests on 21 metals, its reflectance near 633 nm missed the measured one by 4 percentage points in the median, but by 19 to 28 in copper, TiN and AuAl₂, and in an earlier test by 38 in VN."}, "notes": ["The spectrum is that of independent particles, without local fields or spin–orbit coupling. The free electrons' damping isn't calculated, but taken as 0.1 eV. The transitions between bands are smeared by 0.1 eV, and their lifetimes, which would smooth peaks and dips, are left out.", "A reflectance is a flat surface's at normal incidence, and the colour is that of its mirror reflection in daylight. They and ε are means over polarisations. The film is free-standing and has that mean ε, and the sunlight is AM1.5G. The sphere is far smaller than the wavelength, and a value for a range is a mean over photon energy.", "r²SCAN puts the filled d bands of Ag too high, so any transitions from them begin too low, in a true metal by some tenths of an eV. r²SCAN misplaces the f levels of La, so the transitions from or to them are unreliable.", "The lowest plasmon is taken as the first energy at which ε₁ rises through zero with an ε₂ under 2, or under 5 if that zero is sharp. The strongest peak of energy loss can lie far higher. Over 8 eV ε₁ often grazes zero, so the plasmon can be many eV wide, and another zero could have counted. Its energy hasn't been tested against measurement."], "values": {"unscreened_plasma_energy_of_free_electrons_eV": 2.52, "least_unscreened_plasma_energy_over_polarisations_eV": 1.96, "polarisation_of_plasmon_and_onset": "in the direction in which the crystal conducts best", "lowest_plasmon_eV": 11.37, "interband_onset_eV": null, "reflectance_percent": {"450 nm": 50, "550 nm": 51, "633 nm": 50, "650 nm": 51}, "permittivity_at_633_nm": {"ε1": 1.0, "ε2": 17}, "interband_ε2": {"0.5 eV": 61, "0.75 eV": 52, "1 eV": 36, "1.25 eV": 27, "1.5 eV": 22, "2 eV": 18, "3 eV": 14, "5 eV": 6.6}, "colour_CIELAB": {"L*": 77, "a*": 0, "b*": 1, "C*": 1}, "sunlight_absorbed_by_an_opaque_piece_percent": 44, "daylight_through_a_10_nm_film_percent": 27, "width_of_hyperbolic_range_eV": 0.0, "absorption_of_a_small_sphere_in_water_um2_per_um3": {"400 to 700 nm": 16, "700 to 1350 nm": 5.8}, "mean_interband_ε2_from_800_to_2500_nm": 38}, "structure": {"cell": {"a": 7.783, "b": 4.286, "c": 8.426, "beta": 111.47}, "sites": [["La", "2e", 0.0282, 0.25, 0.2249], ["La", "2e", 0.6492, 0.25, 0.3849], ["Rh", "2e", 0.1121, 0.25, 0.6191], ["Ag", "2e", 0.6746, 0.25, 0.8142], ["In", "2e", 0.3441, 0.25, 0.9539]], "relaxed_in": "r²SCAN", "starting_structure": "a calculated one from the Alexandria database"}, "ground_state": {"method": "r²SCAN", "program": "dft", "energy_above_hull_meV_per_atom": 56, "magnetic_order": "none"}, "notes_on_the_results": {"notes": ["The free electrons' plasma energy is 2.52 eV (3.2 along b, 2.2 at 7° from a and 2.0 nearly perpendicular to the ab plane). The plasmon is given for light polarised in the direction in which the crystal conducts best. With the transitions between bands, the lowest plasmon lies at 11.37 eV, where that polarisation's ε₁ rises through zero and ε₂, with the free electrons' part, is 0.78.", "For light polarised in the direction in which the crystal conducts best, the ε₂ of the transitions between bands is already over 1 at 0.3 eV, the lowest energy that is looked at, so no onset is given. A clear window, in which it stays under 1 just above the plasmon, is looked for only where the plasmon lies under 5 eV.", "At 633 nm, by axis, ε is −2.0 + 19i along b, 2.1 + 17i at 23° from a and 2.9 + 16i at 44° from c. Depending on the polarisation, the reflectance runs from 47 to 55%, a contrast of 8 points.", "The absorption of a small sphere of it in water has no strong, clear peak between 0.5 and 5 eV, but rises to 77 μm² per μm³ by 5 eV. The sphere's plasmon needs ε₁ near −3.5 and a small ε₂.", "From 0.3 eV, the lowest energy that is looked at, to 2.97 eV, ε₁ is negative for one polarisation and positive for another. But to count as hyperbolic it has to be larger in size than ε₂ in both, and no such range is 0.05 eV wide. Within that stretch it comes nearest at 0.74 eV, where ε is −17 + 70i along b and 12 + 49i at 39° from c."]}, "run_times": {"this_property": ["r²SCAN single point with independent-particle optics (10 atoms, 240 k-points, 120-point k-mesh for the optics, 203 bands, k·p interpolation between the k-points): 64 s on 16 vCPUs (AMD EPYC)."]}}